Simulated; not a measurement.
{"formula": "Co2HfGe", "space_group": "Fm-3m", "property": "Bader charges", "method": {"name": "r²SCAN, with Bader's analysis of the density", "program": "our DFT code", "known_error": "In our tests on over 100 crystals, our DFT code's and VASP's mean charges of an element differed by 0.01 e in the median, and by about 0.3 e at most, in perchlorates, where our DFT code's match a calculation with all the electrons."}, "notes": ["A Bader charge is not an oxidation state: in a salt it's usually smaller, and in an alloy it also counts how the atoms share the space.", "Our own script averages the atoms' charges, and gives any maximum of the density on a bond between two like atoms of a non-metal or metalloid to those atoms.", "Electrons between the atoms, as in an electride, count as an atom's unless the density has a maximum there.", "The values leave out spin–orbit coupling.", "The remaining notes are on the crystal's structure and ground state.", "r²SCAN puts the magnetic metals Cr, Fe and Co too low in energy beside many of their compounds, so one that has been made can seem unstable, most of all where that element is among its competing phases.", "r²SCAN can give a metal moments that are too large, or that the real one lacks, and can choose the wrong order."], "structure": {"cell": {"a": 5.997}, "sites": [["Co", "8c", 0.25, 0.25, 0.25], ["Hf", "4a", 0, 0, 0], ["Ge", "4b", 0.5, 0.5, 0.5]], "relaxed_in": "r²SCAN", "starting_structure": "a calculated one from the Alexandria database"}, "values": {"mean_charges_e": {"Co": -0.51, "Hf": 1.48, "Ge": -0.45}, "mean_basin_volumes_Å3": {"Co": 12.9, "Hf": 12.4, "Ge": 15.6}}, "ground_state": {"method": "r²SCAN", "program": "our DFT code", "energy_above_hull_meV_per_atom": 40, "magnetic_order": "ferromagnetic"}, "run_times": {"this_property": ["Our DFT code, r²SCAN single point with Bader charges (4 atoms, 16×16×16 k-mesh, spin-polarised): 28 s on 4 vCPUs (AMD EPYC)."]}}